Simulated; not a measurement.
{"step": "CH3NC* + O* → CH2NC* + OH*", "face": "Mo(111)", "about": "Part of a network of reactions for the thermal atomic layer deposition of Mo on itself. The slab was cut from the crystal at rev-vdW-DF2's lattice (a = 3.149 Å), and is 9.7 Å thick, with its lowest 50% of atoms held. In rev-vdW-DF2 its surface energy is 8% above that of the lowest face that was tried, (110). In rev-vdW-DF2's tests of this slab with Cl, CO and an adatom, a finer k-mesh than the energies' moved an energy of adsorption by up to 0.03 eV (1.5%), a wider cell (where the site was the same) by 0.010 eV (0.6%), and more held layers by 0.06 eV (3.7%), where the percentages are of those energies' mean size.", "method": "Plane-wave PAW DFT in our DFT code. rev-vdW-DF2 made the structures and vibrations, from starts that learned potentials proposed, and r²SCAN+rVV10, optB88-vdW and RPBE are single points on those structures. optB88-vdW is close kin to rev-vdW-DF2, so their agreement shows little, and RPBE has no dispersion, so it binds large fragments too weakly. A star marks what is adsorbed. Each fragment is alone in its cell on a clean face, where a film that grows is crowded and rough. Energies are electronic, with no zero-point energy unless they say so. The slab is Mo84, with its lowest 42 atoms held, in a cell of 1.20 nm² by 27.5 Å, with a dipole correction. Its k-mesh is 2×2 shifted for structures and 3×3 shifted for energies, which are extrapolated from a Gaussian smearing of 0.2 eV. Each energy had a search for lower electronic states. rev-vdW-DF2's also tested for a magnet, and the other methods have spin only where it found one. Wavenumbers are with the slab held still, so by the reduced mass the stretch of a bond to one of its atoms is too low, by up to about half where that atom is much the lighter. Reactants and products are each at their lowest found, and apart, from runs that aren't among those timed here. Atoms count as bonded within 1.22 times the sum of their covalent radii plus 0.1 Å, and hollows of different stacking aren't told apart.", "search": "The learned potential PET-MAD began 18 scans and 40 guesses with the bonds half made, and refined the lowest, which it also tried at 24 other places. Another learned potential climbed from 32 copies of the lowest tops. DFT tried 3 of the lowest paths, and a lower one may exist. Moves between sites and conformers are taken to be faster than the step. One calculator jumped between all these structures, which is the likely cause of any warning on its trajectory's energy.", "known_errors": ["Against 15 barriers of small molecules on Ru, Rh, Ir and NiAl, derived from measurements (three are those of functionals that match molecular beams, one of them RPBE), the mean absolute error was 0.41 eV (46% of the mean size) in rev-vdW-DF2, 0.50 (55%) in r²SCAN+rVV10, 0.35 (39%) in optB88-vdW and 0.16 (18%) in RPBE. On average rev-vdW-DF2 put the 7 from the gas 0.56 eV (77%) too low, the 5 splittings on the surface 0.29 eV (31%) too low and the 3 recombinations 0.28 eV (22%) too high. In rev-vdW-DF2, 29 differences between them of over 0.2 eV (0.87 on average) were 58% off, and 86% had the right sign. So rev-vdW-DF2 missed our pass mark (0.2 eV and 25%, with differences under 50% off and 85% right in sign). RPBE met it. Trends between faces are barely tested. No measured case had a halogen, a precursor or a large ligand, or was on Mo or a silicide.", "A random 162 steps were searched again on PET-MAD alone, about three times as hard and from another seed. In rev-vdW-DF2 its top was over 0.1 eV lower (about 14% of a typical barrier) in 24, and that much higher in 11. Only 10 of the lower ones were converged saddles that lead to the products, and those were at most 0.5 eV lower.", "As a test of the program alone, VASP made r²SCAN+rVV10 single points on the same structures for 1099 steps of smaller fragments without spin. Its barriers differed from our DFT code's by a mean 0.004 eV (0.6% of their mean size), and by at most 0.03."], "outcome": "The top is a saddle that was converged on DFT's forces, with a negative curvature along its mode. DFT relaxations from its two sides gave the structures before and after it. Those could stop at 0.05 eV/Å, so either may be a shelf and no true minimum.", "top_above_the_reactants_eV": {"rev-vdW-DF2": 1.28, "r²SCAN+rVV10": 1.25, "optB88-vdW": 1.37, "RPBE": 1.34, "range": "0.12 eV, 9% of their mean size (0.12 eV without RPBE)"}, "reaction_energy_eV": {"rev-vdW-DF2": 0.55, "r²SCAN+rVV10": 0.49, "optB88-vdW": 0.57, "RPBE": 0.46, "range": "0.11 eV, 21% of their mean size (0.08 eV without RPBE)", "signs": "agree"}, "rates": {"about": "By transition-state theory, at kT/h over the highest in free energy of the top and the two sides, with no tunnelling, diffusion or count of equivalent paths. Where two fragments meet, a constant is per site, and is to be multiplied by both coverages. The adsorbate's atoms vibrate harmonically on a rigid slab, with imaginary modes and those under 50 cm⁻¹ raised to that, which understates the entropy of what is loosely bound.", "°C": [200, 300, 400], "forward": {"rev-vdW-DF2_zero_point_change_to_the_top_eV": -0.14, "rev-vdW-DF2_prefactor_over_the_top_at_300_°C_per_s": "1.1e+12", "log10_rate_constant_per_s": {"rev-vdW-DF2": [-0.2, 2.0, 3.5], "r²SCAN+rVV10": [0.2, 2.3, 3.7], "optB88-vdW": [-1.0, 1.2, 2.9], "RPBE": [-0.7, 1.5, 3.1], "range": [1.2, 1.1, 0.8], "range_without_RPBE": [1.2, 1.1, 0.8]}}, "backward": {"rev-vdW-DF2_zero_point_change_to_the_top_eV": -0.1, "rev-vdW-DF2_prefactor_over_the_top_at_300_°C_per_s": "1.5e+12", "log10_rate_constant_per_s": {"rev-vdW-DF2": [5.4, 6.6, 7.4], "r²SCAN+rVV10": [5.3, 6.5, 7.3], "optB88-vdW": [4.9, 6.1, 7.0], "RPBE": [3.9, 5.3, 6.4], "range": [1.5, 1.3, 1.0], "range_without_RPBE": [0.5, 0.5, 0.4]}}}, "in_rev-vdW-DF2": {"apart": {"CH3NC*": "C to 4 Mo; N to 3 Mo", "O*": "O to 4 Mo", "CH2NC*": "C to 4 Mo; N to 3 Mo; C to 1 Mo", "OH*": "O to 2 Mo"}, "along_the_path": {"before": {"eV_against_the_top_on_the_structures_mesh": -0.98, "parting_C3–H6_Å": 1.1, "forming_H6–O7_Å": 2.63, "bonded": "C to 4 Mo; N to 3 Mo; O to 2 Mo"}, "top": {"eV_against_the_top_on_the_structures_mesh": 0.0, "parting_C3–H6_Å": 1.41, "forming_H6–O7_Å": 1.24, "bonded": "C to 4 Mo; N to 3 Mo; C to 1 Mo; O to 2 Mo"}, "after": {"eV_against_the_top_on_the_structures_mesh": -0.8, "parting_C3–H6_Å": 3.12, "forming_H6–O7_Å": 0.98, "bonded": "C to 4 Mo; N to 2 Mo; C to 1 Mo; O to 2 Mo"}}, "at_the_top": {"bonds_to_the_slab_Å": {"C1–Mo(s)": [2.11, 2.19, 2.21, 2.25], "N2–Mo(s)": [2.23, 2.39, 2.48], "C3–Mo(s)": [2.45], "O7–Mo(s)": [2.04, 2.06]}, "own_bonds_Å": {"C1–N2": 1.4, "N2–C3": 1.45, "C3–H4": 1.1, "C3–H5": 1.11, "H6–O7": 1.24}, "bader_charge_e": -2.28, "bader_charges_e": {"C1": -0.49, "N2": -1.16, "C3": -0.01, "H4": 0.06, "H5": 0.0, "H6": 0.41, "O7": -1.08}, "work_function_eV": {"clean": 4.27, "with_it": 4.14}, "d_band_centre_of_the_bonded_atoms_when_clean_eV": -0.17, "largest_move_of_a_slab_atom_Å": 0.22, "wavenumbers_cm-1": "1389i 198 209 254 293 299 383 418 434 546 562 641 886 980 1091 1152 1280 1334 1424 2864 2941", "structure_Å": "C1 0.00 0.00 0.46; N2 0.99 -0.92 0.83; C3 1.92 -0.55 1.88; H4 1.39 -0.23 2.80; H5 2.56 -1.41 2.14; H6 2.18 0.81 1.60; O7 1.92 1.96 1.22; Mo(s) 0.98 -0.08 -1.50; Mo(s) -1.73 0.40 -0.68; Mo(s) 0.19 2.18 0.13; Mo(s) -0.74 -2.08 0.02; Mo(s) 1.81 -2.58 -0.68; Mo(s) 3.56 -0.58 0.07; Mo(s) 2.70 1.91 -0.66"}}, "run_times": ["a search for a fragment's poses with the learned potential PET-MAD (90 atoms): 598 s on 16 vCPUs (Intel Xeon).", "a search for a step's saddles with the learned potential PET-MAD (91 atoms): 1,392 s on 16 vCPUs (AMD EPYC).", "rev-vdW-DF2 search for a saddle and its ends in our DFT code, with the learned potential PET-MAD choosing the steps (91 atoms): 1,286 s on 16 vCPUs (AMD EPYC).", "rev-vdW-DF2 relaxation of a slab in our DFT code (84 atoms): 71 s on 16 vCPUs (Intel Xeon).", "rev-vdW-DF2 single point on a slab in our DFT code, with a search for lower electronic states, 2 runs (84 atoms): 73 to 595 s each on 16 vCPUs (AMD EPYC, Intel Xeon).", "r²SCAN+rVV10 single point on a slab in our DFT code, with a search for lower electronic states, 2 runs (84 to 91 atoms): 220 to 360 s each on 16 vCPUs (AMD EPYC, Intel Xeon).", "optB88-vdW single point on a slab in our DFT code, with a search for lower electronic states, 2 runs (84 to 91 atoms): 70 to 137 s each on 16 vCPUs (AMD EPYC, Intel Xeon).", "RPBE single point on a slab in our DFT code, with a search for lower electronic states, 2 runs (84 to 91 atoms): 80 to 135 s each on 16 vCPUs (AMD EPYC).", "searches for saddles and their ends with a learned potential, and not DFT (91 atoms): 21 s on one shared H100.", "a run of our DFT code that needed more memory (91 atoms): 529 s on 16 vCPUs (AMD EPYC).", "rev-vdW-DF2 single point on a slab in our DFT code, with a search for lower electronic states (91 atoms): 394 s on 32 vCPUs (AMD EPYC).", "rev-vdW-DF2 force constants of an adsorbate by finite differences in our DFT code, 2 runs (91 atoms): 542 to 566 s each on 16 vCPUs (AMD EPYC)."]}